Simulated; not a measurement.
{"formula": "Ca6Zn2Al", "space_group": "Immm", "property": "magnetic moments under pressure", "method": {"name": "r²SCAN, from cells of slightly less and more volume with the shape and atoms relaxed, at 0 K", "program": "dft", "known_error": "In our tests of r²SCAN on three strongly magnetic metals, the net moment's fall with pressure was within 12% of the measured one in two of them, but three times too small in YFe₂, and in 29 crystals whose d ln m/d ln V was 1 or more, another meta-GGA found no magnetic order in half, and typically differed by a factor of two in the rest."}, "notes": ["The remaining notes are on the crystal's structure and ground state.", "r²SCAN can give a metal moments that are too large, or that the real one lacks, and can choose the wrong order."], "caution": "The crystal's structure or ground state is in some doubt; see the notes after the results.", "structure": {"cell": {"a": 9.946, "b": 10.254, "c": 10.916}, "sites": [["Ca", "8l", 0, 0.3152, 0.2503], ["Ca", "8m", 0.1905, 0, 0.1629], ["Ca", "8n", 0.2813, 0.3214, 0], ["Zn", "4g", 0, 0.1866, 0], ["Zn", "4i", 0, 0, 0.3822], ["Al", "2b", 0, 0.5, 0.5], ["Al", "2d", 0.5, 0, 0.5]], "relaxed_in": "r²SCAN", "starting_structure": "a calculated one from the Alexandria database"}, "values": {"log_moment_slope_with_log_volume": -0.54, "hydrostatic_bulk_modulus_GPa": 28.0}, "ground_state": {"method": "r²SCAN", "program": "dft", "energy_above_hull_meV_per_atom": 19, "magnetic_order": "ferromagnetic", "kind_of_order_is_decided_in_this_method": false}, "notes_on_the_results": {"notes": ["With 2% less and more volume (steps of 0.02 in ln V), and the shape and atoms relaxed, in the same magnetic order, the pressure changes by +0.58 and −0.54 GPa, which is a bulk modulus of 28.0 GPa. Each 1% of volume changes a by 0.36%, b by 0.32% and c by 0.31%.", "The integral of the spin density's size, which is 0.20 μB per atom, changes by +1.06% when squeezed and by −1.09% when stretched, so d ln m/d ln V is −0.54. The net moment changes by +0.001 and −0.001 μB per formula unit.", "The remaining notes are on the crystal's structure and ground state.", "The magnetic order is undecided, since no order with opposed spins was tried."]}, "run_times": {"this_property": ["r²SCAN relaxation in a fixed cell, 8 runs (18 atoms, 192 k-points, spin-polarised): from 2.3 min (2 steps) to 5.5 min (4 steps) on 16 vCPUs (Intel Xeon), summing to 31 min."]}}